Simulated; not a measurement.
{"formula": "LuIr2", "space_group": "Fd-3m", "property": "relaxed structure and ground state", "method": {"name": "B3LYP", "program": "dft", "in_general": "The crystal is relaxed with density functional theory in a plane-wave PAW code, using B3LYP, a hybrid functional that was fitted to molecules, with a fifth of exact exchange, with spin. DFT starts from a learned potential's guess (PET-MAD or PET-OMat) where that lies near the starting structure, and from the starting structure too where the guess goes far. A few collinear magnetic orders are tried wherever a moment survives, and the relaxation keeps the starting symmetry unless such an order lowers it. All this is at 0 K, for perfectly ordered crystals, without zero-point energy, spin–orbit coupling, a Hubbard U or long-range dispersion forces. Here r²SCAN relaxes each crystal first and searches its magnetic orders. B3LYP then relaxes it again on a coarser k-mesh, and its energy is corrected to the usual mesh by the change that r²SCAN shows between the two. In HSE06, where we tested it, that leaves an error of about 2 meV per atom in an insulator, and up to 20 in a metal. Where both functionals give a crystal no moments and a gap of over 0.15 eV, and r²SCAN shows that the coarser mesh displaces its structure, that is corrected in the same way."}, "notes": ["B3LYP began from r²SCAN's result, and ran on a coarser k-mesh. Its energy is corrected to the usual mesh by the change that r²SCAN shows between the two, which in a metal leaves it uncertain by 5 to 20 meV per atom."], "structure": {"origin_choice": 2, "cell": {"a": 7.555}, "sites": [["Lu", "8a", 0.125, 0.125, 0.125], ["Ir", "16d", 0.5, 0.5, 0.5]], "relaxed_in": "B3LYP", "starting_structure": "a measured one from the Crystallography Open Database", "before_relaxation": {"space_group": "Fd-3m", "origin_choice": 2, "cell": {"a": 7.453}, "sites": [["Lu", "8a", 0.125, 0.125, 0.125], ["Ir", "16d", 0.5, 0.5, 0.5]]}}, "values": {"volume_Å3_per_atom": 17.97, "density_g_per_cm3": 17.23, "formation_energy_eV_per_atom": -0.97, "band_gap_eV": 0.0, "magnetic_order": "none"}, "measured": ["Measured at an unlisted temperature: a = 7.453 Å (Takano et al., Solid State Communications 61, 611, 1987; COD 1522985). The relaxed volume is 4.2% larger."], "notes_on_the_results": {"notes": ["Relaxed LuIr₂: space group Fd-3m, 6 atoms in the primitive cell, 17.97 Å³ per atom, 17.23 g/cm³", "Neighbours: Lu has 12 Ir at 3.13 Å and 4 Lu at 3.27 Å. Ir has 6 Ir at 2.67 Å and 6 Lu at 3.13 Å [icosahedron].", "Formation energy: −0.970 eV per atom, from hcp Lu (space group P6_3/mmc, ferromagnetic in the lowest state that our search found in B3LYP, unlike the real metal) and fcc Ir (space group Fm-3m).", "Magnetism: no moments. No lower state with moments came from a search in r²SCAN, or from a start with high spins in B3LYP.", "r²SCAN had relaxed the crystal to 17.32 Å³ per atom.", "Band gap (B3LYP): none, so it is a metal."]}, "run_times": {"this_calculation": ["r²SCAN single point, 7 runs (6 atoms): from 3 s (7×7×7 k-mesh, light settings) to 5 s (9×9×9 k-mesh) on 4 vCPUs (AMD EPYC), summing to 27 s.", "r²SCAN relaxation (6 atoms, 7×7×7 k-mesh, 4 steps): 4 s on 4 vCPUs (AMD EPYC).", "B3LYP single point, 3 runs (6 atoms, 5×5×5 k-mesh): from 36 s to 1.9 min (spin-polarised) on 16 vCPUs, summing to 3.2 min.", "B3LYP relaxation (6 atoms, 5×5×5 k-mesh, 5 steps): 48 s on 16 vCPUs (AMD EPYC).", "Together these used 66 vCPU-minutes."]}}